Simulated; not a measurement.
{"formula": "C13H14Cl2N2Zn", "space_group": "P2_1/m", "property": "surface energy and band edges", "of": {"face": "(1 0 -1)", "termination": "2 H, with 2 H (out of C3H4Cl) at 0.16 Å, Cl at 0.62 Å, 2 C at 0.72 Å, C3H2Cl (out of C3H4Cl) at 1.52 Å, ZnC2H2 at 1.92 Å, C2H at 2.15 Å, H at 2.28 Å, 2 C at 2.73 Å and C2N2H4 at 2.99 Å beneath it as cut"}, "method": {"name": "r²SCAN+rVV10 on a slab, with HSE06 for the band edges that are marked so", "program": "dft", "known_error": "In our tests on ten faces, ionisation energies were on average 0.4 eV off in HSE06 and 0.8 in r²SCAN, and up to 1.1 and 1.7 too low (MgO), and seven faces' affinities 0.3 and 0.4 eV off on average, and up to 0.9 and 1.2; the surface energy is untested."}, "notes": ["The band edges are the crystal's own, and leave out the face's states in the gap.", "Layers, chains or molecules can stay where the learned potential left them, with forces under the limit, so the outer atoms' moves are unsure.", "The cut isn't flat, but goes round some atoms.", "The cut breaks no bond between nearest neighbours.", "The slab is bare and stoichiometric. A learned potential (PET-OMat) chose its cut and starting positions, from which r²SCAN+rVV10 relaxed it, with its middle held. A reconstruction may have been missed.", "The remaining notes are on the crystal's structure and ground state.", "The gap in r²SCAN+rVV10 is typically 20 to 30% too narrow, by our tests."], "values": {"surface_energy_J_per_m2": 0.13, "ionisation_energy_eV": 7.14, "electron_affinity_eV": 3.18, "ionisation_energy_hse06_eV": 7.63, "electron_affinity_hse06_eV": 2.82, "gap_at_face_eV": 3.61, "filled_surface_states_above_valence_top_eV": 0.34, "tensile_surface_stress_averaged_over_directions_N_per_m": 0.1, "outer_atoms_move_out_from_slab_middle_A": {"H": 0.12}}, "structure": {"cell": {"a": 5.029, "b": 12.761, "c": 10.31, "beta": 93.26}, "sites": [["N", "4f", 0.2572, 0.1177, 0.2383], ["H", "2e", 0.0278, 0.25, 0.8368], ["H", "2e", 0.8882, 0.25, 0.676], ["H", "4f", 0.032, 0.1454, 0.0681], ["H", "4f", 0.1807, 0.5794, 0.4489], ["H", "4f", 0.2697, 0.0058, 0.9055], ["H", "4f", 0.2883, 0.1546, 0.6037], ["H", "4f", 0.4174, 0.1485, 0.7672], ["H", "4f", 0.4604, 0.079, 0.41], ["Zn", "2e", 0.4751, 0.25, 0.2182], ["C", "2e", 0.0767, 0.25, 0.7347], ["C", "4f", 0.0583, 0.094, 0.1515], ["C", "4f", 0.0694, 0.0555, 0.7251], ["C", "4f", 0.1089, 0.5092, 0.8333], ["C", "4f", 0.1412, 0.5306, 0.3638], ["C", "4f", 0.2341, 0.151, 0.7051], ["C", "4f", 0.2969, 0.056, 0.343], ["Cl", "2e", 0.5574, 0.25, 0.007], ["Cl", "2e", 0.7689, 0.25, 0.3899]], "relaxed_in": "r²SCAN+rVV10", "starting_structure": "a measured one from the Crystallography Open Database", "slab": {"atoms": 320, "thickness_A": 23.1, "surface_cell": {"a": 11.21, "b": 12.76, "gamma": 90.0}}}, "ground_state": {"method": "r²SCAN+rVV10", "program": "dft", "energy_above_hull_meV_per_atom": 150, "magnetic_order": "none"}, "notes_on_the_results": {"notes": ["The remaining notes are on the crystal's structure and ground state.", "Its volume ends 7% smaller than in the measured structure from which it began. The calculation leaves out thermal and zero-point expansion."]}, "run_times": {"this_property": ["The learned potential PET-OMat, first guess at the structure, which DFT may not use (64 atoms): 17 s on 4 vCPUs (Intel Xeon).", "The learned potential PET-OMat, screening and relaxations of candidate slabs, 5 runs: from 9 s (at most 128 atoms) to 33 min (at most 200 atoms, 8 faces) on 16 vCPUs (AMD EPYC), summing to 60 min.", "r²SCAN+rVV10 relaxation in a fixed cell, 9 runs (cell with vacuum): from 67 s (128 atoms, 8 k-points, 8 steps) to 3.7 min (320 atoms, 4 k-points, 10 steps) on 16 vCPUs (AMD EPYC), summing to 17 min.", "r²SCAN+rVV10 single point, 16 runs: from 10 s (64 atoms, 20 k-points) to 96 s (256 atoms, 4 k-points, cell with vacuum) on 16 vCPUs, summing to 9.5 min.", "r²SCAN+rVV10 single point with band energies, 6 runs: from 7 s (64 atoms, 8 k-points, bands at 1 k-point) to 2.6 min (320 atoms, 4 k-points, bands at 12 k-points, cell with vacuum) on 16 vCPUs (AMD EPYC), summing to 7.5 min.", "HSE06 single point with band energies (64 atoms, 8 k-points, bands at 3 k-points): 29 s on 32 vCPUs (Intel Xeon).", "HSE06 single point, 4 runs (cell with vacuum): from 48 s (128 atoms, 3 k-points) to 2.7 min (192 atoms, 2 k-points) on 16 vCPUs, summing to 6.7 min.", "Together these used 27 vCPU-hours.", "These runs were for 5 cuts of its faces together."]}}